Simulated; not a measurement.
{"formula": "Mg2CdSeS2", "space_group": "Cmc2_1", "property": "Seebeck coefficient against doping and temperature", "of": {"carriers": "electrons"}, "method": {"name": "Boltzmann equation at a constant relaxation time, on HSE06's bands with spin–orbit coupling, as our own script fitted them to its levels and r²SCAN's", "program": "The DFT code and BoltzTraP2 26.3.1", "known_error": "In our only tests with gaps over 1 eV in r²SCAN, on three oxides and TiCoSb, whose gaps reach 2.2 eV, it fell short of all 14 measured coefficients, typically by a third."}, "notes": ["BoltzTraP2 interpolated the bands from 115 k-points that symmetry leaves distinct, and misses further points near the edges by about 1 meV.", "Each mass is that of one parabolic band with as many electrons and the same conductivity or Seebeck coefficient.", "The values without an axis are for grains of all orientations side by side.", "While one sign of carrier conducts, the coefficient depends on how the relaxation time changes with energy, and not on its length. The second set of values has scattering in proportion to the density of states, which in doped crystals missed measurements by more, nearly always falling short, and sometimes had the wrong sign.", "The highest power factor is sought among the dopings of 10¹⁷ to 10²¹ per cm³ that give the coefficient the carriers' own sign, and leave the Fermi level within 0.5 eV of the gap.", "Doping only moves the Fermi level in the static crystal's bands, which is crude at 10²¹ per cm³. Phonon drag and polarons are left out, and whether the crystal can be so doped or so heated isn't calculated.", "The remaining notes are on the crystal's structure and ground state.", "The gap in r²SCAN+rVV10 is typically 20 to 30% too narrow, by our tests."], "caution": "Some of these results are doubtful; see the notes after them.", "structure": {"cell": {"a": 12.379, "b": 7.112, "c": 6.644}, "sites": [["Mg", "8b", 0.1739, 0.1601, 0], ["Cd", "4a", 0, 0.3201, 0.4829], ["Se", "4a", 0, 0.3205, 0.8823], ["S", "8b", 0.1735, 0.1604, 0.3684]], "relaxed_in": "r²SCAN+rVV10", "starting_structure": "a calculated one from the Alexandria database"}, "values": {"net_doping_per_cm3": [1e+18, 1e+19, 1e+20, 1e+21], "seebeck_coefficient_microvolt_per_K": {"300 K": [-309, -132, -35, null], "600 K": [-399, -209, -68, null], "900 K": [-453, -260, -99, null]}, "seebeck_coefficient_with_scattering_by_density_of_states_microvolt_per_K": {"300 K": [-260, -95, -17, null], "600 K": [-348, -162, -36, null], "900 K": [-399, -208, -56, null]}, "seebeck_coefficient_by_axis_microvolt_per_K": {"a": {"300 K": [-309, -132, -35, null], "600 K": [-399, -209, -68, null], "900 K": [-453, -259, -98, null]}, "b": {"300 K": [-309, -132, -35, null], "600 K": [-399, -209, -69, null], "900 K": [-453, -260, -99, null]}, "c": {"300 K": [-309, -132, -35, null], "600 K": [-399, -210, -69, null], "900 K": [-454, -260, -100, null]}}, "conductivity_over_relaxation_time_1e18_per_ohm_m_s": {"300 K": [0.12, 1.1, 9.8, null], "600 K": [0.11, 1.1, 9.6, null], "900 K": [0.11, 1.0, 9.3, null]}, "conductivity_over_relaxation_time_by_axis_1e18_per_ohm_m_s": {"a": {"300 K": [0.12, 1.1, 9.7, null], "600 K": [0.11, 1.1, 9.5, null], "900 K": [0.11, 1.0, 9.3, null]}, "b": {"300 K": [0.11, 1.1, 9.5, null], "600 K": [0.11, 1.1, 9.4, null], "900 K": [0.1, 1.0, 9.1, null]}, "c": {"300 K": [0.12, 1.2, 10, null], "600 K": [0.11, 1.1, 9.9, null], "900 K": [0.11, 1.1, 9.6, null]}}, "fermi_level_above_the_conduction_band_bottom_eV": {"300 K": [-0.02, 0.06, 0.3, null], "600 K": [-0.11, 0.03, 0.29, null], "900 K": [-0.21, -0.02, 0.28, null]}, "conductivity_mass_in_electron_masses": {"300 K": [0.24, 0.25, 0.29, null], "600 K": [0.25, 0.26, 0.29, null], "900 K": [0.27, 0.27, 0.3, null]}, "seebeck_mass_in_electron_masses": {"300 K": [0.24, 0.24, 0.25, null], "600 K": [0.24, 0.24, 0.25, null], "900 K": [0.24, 0.25, 0.26, null]}, "highest_power_factor_over_relaxation_time_1e10_W_per_m_K2_s": {"300 K": 2.0, "600 K": 5.4, "900 K": 9.7}, "doping_at_that_power_factor_per_cm3": {"300 K": 1e+19, "600 K": 3e+19, "900 K": 5e+19}, "seebeck_coefficient_at_that_power_factor_microvolt_per_K": {"300 K": -130, "600 K": -135, "900 K": -137}, "gap_of_these_bands_eV": 3.36}, "ground_state": {"method": "r²SCAN+rVV10", "program": "dft", "energy_above_hull_meV_per_atom": 59, "magnetic_order": "none"}, "notes_on_the_results": {"notes": ["The bands are r²SCAN's, corrected by a fit to HSE06's own levels at 38 k-points. Near the edges the fit misses a point that is left out of it by about 1 meV, on average.", "The bands have a gap of 3.36 eV, against a gap of 2.93 eV in r²SCAN with spin–orbit coupling.", "Within 0.3 eV of their bottom, the conduction bands have minima at Γ (one valley).", "A null Seebeck coefficient at one doping is where the Fermi level would lie over 0.5 eV beyond the gap, which wasn't calculated."]}, "run_times": {"this_property": ["r²SCAN single point, 2 runs (12 atoms): 8 s (36 k-points) and 43 s (128 k-points) on 4 vCPUs.", "r²SCAN single point with band energies, 2 runs (12 atoms, 36 k-points): 18 s (bands at 4 k-points) and 36 s (bands at 63 k-points) on 4 vCPUs (Intel Xeon).", "r²SCAN+SOC single point with band energies, 4 runs (12 atoms, 36 k-points): from 18 s (bands at 8 k-points) to 64 s (bands at 74 k-points) on 16 vCPUs (AMD EPYC), summing to 2.5 min.", "Gaussian-process model of a hybrid's correction to the bands, 3 runs: 1 to 2 s each on 4 vCPUs (Intel Xeon), summing to 4 s.", "HSE06+SOC single point with band energies, 3 runs (12 atoms, 3×3×3 k-mesh, light settings): from 2.0 min (bands at 12 k-points) to 2.8 min (bands at 9 k-points) on 32 vCPUs (AMD EPYC), summing to 7.0 min.", "BoltzTraP2, band interpolation and Boltzmann transport (12 atoms, 18 bands, 115 irreducible k-points): 5 s on 4 vCPUs (Intel Xeon).", "BoltzTraP2, band interpolation and search for valleys (12 atoms, 18 bands, 115 irreducible k-points): 2 s on 4 vCPUs (Intel Xeon).", "Together these used 4.5 vCPU-hours."]}}